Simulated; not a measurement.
{"material": "amorphous Y₀.₈Zr₀.₂O₁.₆ on 4H-SiC", "family": "amorphous insulators on GaN and silicon carbide", "design": {"channel": "4H-SiC", "host": "Y", "guest": "Zr", "share": 0.2, "nitrogen": 0}, "what": "one periodic stack of partly crystallised Y₀.₈Zr₀.₂O₁.₆ and 4H-SiC(0001), with two interfaces", "formula": "Y28Zr7C120H24O68Si120", "method": "Quenched from the melt with the learned potential PET-MAD, and partly relaxed in r²SCAN with the channel's inner planes held. The barriers use this stack's line-up, HSE06 edges for the channel, and dielectric-dependent PBE0 edges for the vibrating glass. The channel is two mirrored halves, whose backs are capped with hydrogen and face each other across a gap.", "check_against_measurements": {"summary": "Barriers for holes were compared with 18 photoemission values from three groups, mostly of simple oxides on GaN. A change of insulator within one group's values was 0.63 eV off, against 1.03 eV for predicting no change, but among the metal oxides alone it was hardly better than predicting no change. Barriers for electrons failed the same check (1.6 eV off, no better than no change), and oxynitrides, the interface's own dipole and the other properties are unchecked.", "properties": {"barrier for holes": {"bar": "missed, with an error in a change of 0.63 eV, where 0.5 was allowed and predicting no change gives 1.03", "least_change_taken_as_resolved": "0.65 eV"}}, "failed": {"barrier for electrons": "an error in a change of 1.63 eV, against a bar of 0.50 and 1.60 for predicting no change"}}, "known_limit": "Against 12 measured cases on GaN and SiC, ten of this method's conduction edges were within about 0.8 eV, as often high as low. MgO's was about 3 eV too low, and that of an oxide of Al and Ti 1.5 eV too high. So a change in the barrier for electrons between insulators was no better than predicting none.", "caveats": ["By our own rule, a cell is partly crystallised if its cations' strongest Bragg peak is over half a perfect crystal's. Glassy ones have 0.15 to 0.4 of it, and some lie between.", "The hybrid's gaps of these glasses can miss those of real films by about 2 eV either way. Silica's is 9.9 eV against a measured 8.9 (Afanas'ev and Stesmans, 2000), and MgO's barriers on GaN are 2.3 eV for holes and 0.1 for electrons, against a measured 1.2 and 2.8 (Supardan and colleagues, 2019)."], "caution": "Some of these results are doubtful; see the notes after them.", "quench_ps": 13.8, "partly_crystallised": true, "strongest_bragg_peak_of_the_cations": 0.633, "barriers_ev": {"electrons": -0.501, "holes": 2.97}, "r2scan_gap_at_one_k_point_ev": 2.091, "largest_force_left_ev_angstrom": 0.072, "structure_from_learned_potential": {"lattice_angstrom": [[9.228, 5.328, 0.0], [-9.228, 5.328, 0.0], [0.0, 0.0, 44.629]], "sites_fractional": [["Si", 0.9988, 0.498, 0.6139], ["Si", 0.1647, 0.8324, 0.6151], ["Si", 0.9987, 0.0032, 0.6146], ["Si", 0.1672, 0.3316, 0.6126], ["Si", 0.3352, 0.6651, 0.6163], ["Si", 0.3329, 0.1652, 0.614], ["Si", 0.5055, 0.5035, 0.6137], ["Si", 0.6681, 0.836, 0.6139], ["Si", 0.4995, 0.9995, 0.6151], ["Si", 0.666, 0.3337, 0.6139], ["Si", 0.8316, 0.6654, 0.6133], ["Si", 0.832, 0.1695, 0.6124], ["C", 0.1684, 0.6672, 0.6013], ["C", 0.3328, 0.998, 0.6006], ["C", 0.1668, 0.165, 0.5996], ["C", 0.3352, 0.5008, 0.6005], ["C", 0.4984, 0.833, 0.6009], ["C", 0.4998, 0.3333, 0.6002], ["C", 0.6682, 0.6694, 0.5992], ["C", 0.8339, 0.0028, 0.5996], ["C", 0.6636, 0.166, 0.5999], ["C", 0.8323, 0.4989, 0.5997], ["C", 0.9998, 0.835, 0.6009], ["C", 0.0007, 0.3332, 0.5991], ["Si", 0.1675, 0.6671, 0.5583], ["Si", 0.3332, 0.9992, 0.558], ["Si", 0.1665, 0.166, 0.5575], ["Si", 0.3338, 0.5007, 0.5579], ["Si", 0.4991, 0.8331, 0.5582], ["Si", 0.4999, 0.3333, 0.5578], ["Si", 0.6668, 0.6672, 0.5574], ["Si", 0.8336, 0.0004, 0.5575], ["Si", 0.6657, 0.1663, 0.5576], ["Si", 0.8329, 0.4996, 0.5576], ["Si", 0.0002, 0.8338, 0.558], ["Si", 0.0001, 0.3333, 0.5573], ["C", 0.1667, 0.5, 0.5436], ["C", 0.3333, 0.8333, 0.5436], ["C", 0.1667, 1.0, 0.5436], ["C", 0.3333, 0.3333, 0.5436], ["C", 0.5, 0.6667, 0.5436], ["C", 0.5, 0.1667, 0.5436], ["C", 0.6667, 0.5, 0.5436], ["C", 0.8333, 0.8333, 0.5436], ["C", 0.6667, 1.0, 0.5436], ["C", 0.8333, 0.3333, 0.5436], ["C", 0.0, 0.6667, 0.5436], ["C", 0.0, 0.1667, 0.5436], ["Si", 0.1667, 0.5, 0.5012], ["Si", 0.3333, 0.8333, 0.5012], ["Si", 0.1667, 1.0, 0.5012], ["Si", 0.3333, 0.3333, 0.5012], ["Si", 0.5, 0.6667, 0.5012], ["Si", 0.5, 0.1667, 0.5012], ["Si", 0.6667, 0.5, 0.5012], ["Si", 0.8333, 0.8333, 0.5012], ["Si", 0.6667, 1.0, 0.5012], ["Si", 0.8333, 0.3333, 0.5012], ["Si", 0.0, 0.6667, 0.5012], ["Si", 0.0, 0.1667, 0.5012], ["C", 0.1667, 0.6667, 0.4871], ["C", 0.3333, 0.0, 0.4871], ["C", 0.1667, 0.1667, 0.4871], ["C", 0.3333, 0.5, 0.4871], ["C", 0.5, 0.8333, 0.4871], ["C", 0.5, 0.3333, 0.4871], ["C", 0.6667, 0.6667, 0.4871], ["C", 0.8333, 0.0, 0.4871], ["C", 0.6667, 0.1667, 0.4871], ["C", 0.8333, 0.5, 0.4871], ["C", 0.0, 0.8333, 0.4871], ["C", 0.0, 0.3333, 0.4871], ["Si", 0.1667, 0.6667, 0.4448], ["Si", 0.3333, 0.0, 0.4448], ["Si", 0.1667, 0.1667, 0.4448], ["Si", 0.3333, 0.5, 0.4448], ["Si", 0.5, 0.8333, 0.4448], ["Si", 0.5, 0.3333, 0.4448], ["Si", 0.6667, 0.6667, 0.4448], ["Si", 0.8333, 0.0, 0.4448], ["Si", 0.6667, 0.1667, 0.4448], ["Si", 0.8333, 0.5, 0.4448], ["Si", 0.0, 0.8333, 0.4448], ["Si", 0.0, 0.3333, 0.4448], ["C", 1.0, 0.5, 0.4308], ["C", 0.1667, 0.8333, 0.4308], ["C", 0.0, 0.0, 0.4308], ["C", 0.1667, 0.3333, 0.4308], ["C", 0.3333, 0.6667, 0.4308], ["C", 0.3333, 0.1667, 0.4308], ["C", 0.5, 0.5, 0.4308], ["C", 0.6667, 0.8333, 0.4308], ["C", 0.5, 1.0, 0.4308], ["C", 0.6667, 0.3333, 0.4308], ["C", 0.8333, 0.6667, 0.4308], ["C", 0.8333, 0.1667, 0.4308], ["Si", 1.0, 0.5, 0.3884], ["Si", 0.1667, 0.8333, 0.3884], ["Si", 0.0, 0.0, 0.3884], ["Si", 0.1667, 0.3333, 0.3884], ["Si", 0.3333, 0.6667, 0.3884], ["Si", 0.3333, 0.1667, 0.3884], ["Si", 0.5, 0.5, 0.3884], ["Si", 0.6667, 0.8333, 0.3884], ["Si", 0.5, 1.0, 0.3884], ["Si", 0.6667, 0.3333, 0.3884], ["Si", 0.8333, 0.6667, 0.3884], ["Si", 0.8333, 0.1667, 0.3884], ["C", 0.1667, 0.6667, 0.3742], ["C", 0.3333, 0.0, 0.3742], ["C", 0.1667, 0.1667, 0.3742], ["C", 0.3333, 0.5, 0.3742], ["C", 0.5, 0.8333, 0.3742], ["C", 0.5, 0.3333, 0.3742], ["C", 0.6667, 0.6667, 0.3742], ["C", 0.8333, 0.0, 0.3742], ["C", 0.6667, 0.1667, 0.3742], ["C", 0.8333, 0.5, 0.3742], ["C", 0.0, 0.8333, 0.3742], ["C", 0.0, 0.3333, 0.3742], ["H", 0.1667, 0.6667, 0.3503], ["H", 0.3333, 0.0, 0.3503], ["H", 0.1667, 0.1667, 0.3503], ["H", 0.3333, 0.5, 0.3503], ["H", 0.5, 0.8333, 0.3503], ["H", 0.5, 0.3333, 0.3503], ["H", 0.6667, 0.6667, 0.3503], ["H", 0.8333, 0.0, 0.3503], ["H", 0.6667, 0.1667, 0.3503], ["H", 0.8333, 0.5, 0.3503], ["H", 0.0, 0.8333, 0.3503], ["H", 0.0, 0.3333, 0.3503], ["Si", 0.005, 0.5038, 0.9991], ["Si", 0.1706, 0.8325, 0.9991], ["Si", 0.0112, 0.0057, 0.9983], ["Si", 0.1689, 0.3365, 0.9989], ["Si", 0.3361, 0.6698, 0.002], ["Si", 0.3405, 0.1762, 0.9991], ["Si", 0.5069, 0.5086, 0.9998], ["Si", 0.678, 0.8413, 0.0016], ["Si", 0.5, 0.9973, 0.9999], ["Si", 0.6724, 0.345, 0.0011], ["Si", 0.8438, 0.6754, 0.9998], ["Si", 0.8391, 0.1696, 0.9978], ["C", 0.1694, 0.669, 0.0148], ["C", 0.336, 0.0035, 0.0129], ["C", 0.1725, 0.1719, 0.0135], ["C", 0.3372, 0.5026, 0.0138], ["C", 0.5059, 0.8359, 0.0148], ["C", 0.5044, 0.3407, 0.0143], ["C", 0.6736, 0.6716, 0.0142], ["C", 0.8441, 0.0077, 0.0138], ["C", 0.6695, 0.1701, 0.012], ["C", 0.8407, 0.5066, 0.0143], ["C", 0.0085, 0.8397, 0.0137], ["C", 0.002, 0.3359, 0.0131], ["Si", 0.1665, 0.6669, 0.0566], ["Si", 0.3333, 0.0005, 0.0558], ["Si", 0.1673, 0.1673, 0.0559], ["Si", 0.3338, 0.4999, 0.0563], ["Si", 0.5009, 0.8339, 0.0568], ["Si", 0.5003, 0.3345, 0.0564], ["Si", 0.6677, 0.6671, 0.0564], ["Si", 0.836, 0.002, 0.0561], ["Si", 0.6673, 0.1672, 0.0556], ["Si", 0.835, 0.5013, 0.0564], ["Si", 0.0017, 0.8347, 0.056], ["Si", 1.0, 0.3334, 0.0558], ["C", 0.1667, 0.5, 0.0704], ["C", 0.3333, 0.8333, 0.0704], ["C", 0.1667, 1.0, 0.0704], ["C", 0.3333, 0.3333, 0.0704], ["C", 0.5, 0.6667, 0.0704], ["C", 0.5, 0.1667, 0.0704], ["C", 0.6667, 0.5, 0.0704], ["C", 0.8333, 0.8333, 0.0704], ["C", 0.6667, 1.0, 0.0704], ["C", 0.8333, 0.3333, 0.0704], ["C", 0.0, 0.6667, 0.0704], ["C", 0.0, 0.1667, 0.0704], ["Si", 0.1667, 0.5, 0.1128], ["Si", 0.3333, 0.8333, 0.1128], ["Si", 0.1667, 1.0, 0.1128], ["Si", 0.3333, 0.3333, 0.1128], ["Si", 0.5, 0.6667, 0.1128], ["Si", 0.5, 0.1667, 0.1128], ["Si", 0.6667, 0.5, 0.1128], ["Si", 0.8333, 0.8333, 0.1128], ["Si", 0.6667, 1.0, 0.1128], ["Si", 0.8333, 0.3333, 0.1128], ["Si", 0.0, 0.6667, 0.1128], ["Si", 0.0, 0.1667, 0.1128], ["C", 0.1667, 0.6667, 0.127], ["C", 0.3333, 0.0, 0.127], ["C", 0.1667, 0.1667, 0.127], ["C", 0.3333, 0.5, 0.127], ["C", 0.5, 0.8333, 0.127], ["C", 0.5, 0.3333, 0.127], ["C", 0.6667, 0.6667, 0.127], ["C", 0.8333, 0.0, 0.127], ["C", 0.6667, 0.1667, 0.127], ["C", 0.8333, 0.5, 0.127], ["C", 0.0, 0.8333, 0.127], ["C", 0.0, 0.3333, 0.127], ["Si", 0.1667, 0.6667, 0.1693], ["Si", 0.3333, 0.0, 0.1693], ["Si", 0.1667, 0.1667, 0.1693], ["Si", 0.3333, 0.5, 0.1693], ["Si", 0.5, 0.8333, 0.1693], ["Si", 0.5, 0.3333, 0.1693], ["Si", 0.6667, 0.6667, 0.1693], ["Si", 0.8333, 0.0, 0.1693], ["Si", 0.6667, 0.1667, 0.1693], ["Si", 0.8333, 0.5, 0.1693], ["Si", 0.0, 0.8333, 0.1693], ["Si", 0.0, 0.3333, 0.1693], ["C", 1.0, 0.5, 0.1832], ["C", 0.1667, 0.8333, 0.1832], ["C", 0.0, 0.0, 0.1832], ["C", 0.1667, 0.3333, 0.1832], ["C", 0.3333, 0.6667, 0.1832], ["C", 0.3333, 0.1667, 0.1832], ["C", 0.5, 0.5, 0.1832], ["C", 0.6667, 0.8333, 0.1832], ["C", 0.5, 1.0, 0.1832], ["C", 0.6667, 0.3333, 0.1832], ["C", 0.8333, 0.6667, 0.1832], ["C", 0.8333, 0.1667, 0.1832], ["Si", 1.0, 0.5, 0.2257], ["Si", 0.1667, 0.8333, 0.2257], ["Si", 0.0, 0.0, 0.2257], ["Si", 0.1667, 0.3333, 0.2257], ["Si", 0.3333, 0.6667, 0.2257], ["Si", 0.3333, 0.1667, 0.2257], ["Si", 0.5, 0.5, 0.2257], ["Si", 0.6667, 0.8333, 0.2257], ["Si", 0.5, 1.0, 0.2257], ["Si", 0.6667, 0.3333, 0.2257], ["Si", 0.8333, 0.6667, 0.2257], ["Si", 0.8333, 0.1667, 0.2257], ["C", 0.1667, 0.6667, 0.2398], ["C", 0.3333, 0.0, 0.2398], ["C", 0.1667, 0.1667, 0.2398], ["C", 0.3333, 0.5, 0.2398], ["C", 0.5, 0.8333, 0.2398], ["C", 0.5, 0.3333, 0.2398], ["C", 0.6667, 0.6667, 0.2398], ["C", 0.8333, 0.0, 0.2398], ["C", 0.6667, 0.1667, 0.2398], ["C", 0.8333, 0.5, 0.2398], ["C", 0.0, 0.8333, 0.2398], ["C", 0.0, 0.3333, 0.2398], ["H", 0.1667, 0.6667, 0.2638], ["H", 0.3333, 0.0, 0.2638], ["H", 0.1667, 0.1667, 0.2638], ["H", 0.3333, 0.5, 0.2638], ["H", 0.5, 0.8333, 0.2638], ["H", 0.5, 0.3333, 0.2638], ["H", 0.6667, 0.6667, 0.2638], ["H", 0.8333, 0.0, 0.2638], ["H", 0.6667, 0.1667, 0.2638], ["H", 0.8333, 0.5, 0.2638], ["H", 0.0, 0.8333, 0.2638], ["H", 0.0, 0.3333, 0.2638], ["Y", 0.5821, 0.8757, 0.8062], ["O", 0.9915, 0.0116, 0.6517], ["O", 0.4499, 0.3541, 0.7026], ["Y", 0.8816, 0.3274, 0.8803], ["O", 0.6513, 0.0119, 0.9093], ["Y", 0.1308, 0.6237, 0.6843], ["O", 0.3249, 0.6001, 0.9126], ["O", 0.1741, 0.8201, 0.9617], ["O", 0.0602, 0.9544, 0.8951], ["O", 0.5899, 0.6638, 0.8044], ["O", 0.8323, 0.7151, 0.8557], ["O", 0.9838, 0.1793, 0.8847], ["Zr", 0.136, 0.1384, 0.8694], ["O", 0.7133, 0.3681, 0.9032], ["Y", 0.3605, 0.8683, 0.749], ["O", 0.3658, 0.8631, 0.8016], ["O", 0.3396, 0.0775, 0.8507], ["O", 0.7596, 0.0717, 0.7034], ["O", 0.9503, 0.6471, 0.7041], ["O", 0.6758, 0.5047, 0.7409], ["O", 0.5786, 0.8925, 0.7548], ["Y", 0.5438, 0.818, 0.6874], ["O", 0.6654, 0.3303, 0.6512], ["O", 0.3325, 0.6745, 0.9655], ["O", 0.704, 0.7326, 0.7014], ["O", 0.169, 0.3387, 0.9626], ["Y", 0.6259, 0.6857, 0.8697], ["Y", 0.2031, 0.4513, 0.7486], ["Y", 0.4792, 0.9737, 0.8758], ["O", 0.9985, 0.4926, 0.6497], ["Y", 0.495, 0.2742, 0.7434], ["O", 0.5198, 0.5093, 0.6501], ["Y", 0.6432, 0.1768, 0.9397], ["O", 0.1599, 0.6481, 0.7549], ["O", 0.4576, 0.1239, 0.9078], ["Y", 0.7264, 0.3372, 0.8136], ["O", 0.6408, 0.2299, 0.7721], ["Y", 0.987, 0.19, 0.6796], ["O", 0.0708, 0.9856, 0.8068], ["Y", 0.3326, 0.4103, 0.9306], ["O", 0.107, 0.7734, 0.8298], ["O", 0.5026, 0.0071, 0.653], ["Y", 0.6275, 0.6779, 0.7469], ["O", 0.2531, 0.8299, 0.9033], ["Y", 0.8649, 0.9981, 0.9293], ["O", 0.6465, 0.2033, 0.8556], ["Y", 0.8744, 0.7568, 0.8081], ["Y", 0.5212, 0.7994, 0.9355], ["O", 0.0247, 0.0075, 0.9611], ["O", 0.2414, 0.4924, 0.7998], ["O", 0.8639, 0.8221, 0.761], ["O", 0.4929, 0.98, 0.963], ["Y", 0.0386, 0.7511, 0.8765], ["Y", 0.0158, 0.2456, 0.8057], ["O", 0.1189, 0.4057, 0.7028], ["Y", 0.7031, 0.5421, 0.9337], ["O", 0.8265, 0.1817, 0.6494], ["O", 0.0182, 0.514, 0.9624], ["Y", 0.0776, 0.0116, 0.7549], ["Y", 0.1014, 0.5904, 0.8039], ["O", 0.3479, 0.1898, 0.9625], ["O", 0.5436, 0.3865, 0.8326], ["O", 0.8544, 0.6851, 0.9637], ["O", 0.1656, 0.3204, 0.6491], ["O", 0.7886, 0.0797, 0.8004], ["O", 0.2926, 0.2389, 0.8967], ["O", 0.5457, 0.8309, 0.8539], ["Zr", 0.1707, 0.6428, 0.9326], ["O", 0.2179, 0.2717, 0.8322], ["O", 0.0508, 0.1959, 0.7566], ["O", 0.515, 0.5198, 0.9622], ["O", 0.341, 0.6573, 0.6539], ["O", 0.1391, 0.9949, 0.707], ["O", 0.8265, 0.6596, 0.6496], ["Zr", 0.5204, 0.2917, 0.8779], ["O", 0.9487, 0.3872, 0.8341], ["Zr", 0.6722, 0.1827, 0.6811], ["O", 0.706, 0.7733, 0.9119], ["Y", 0.8871, 0.5183, 0.7452], ["O", 0.6702, 0.8451, 0.6497], ["O", 0.8766, 0.5635, 0.7949], ["Y", 0.6777, 0.4994, 0.6855], ["O", 0.6748, 0.365, 0.9647], ["O", 0.161, 0.8332, 0.6528], ["O", 0.4099, 0.6148, 0.7203], ["Y", 0.9283, 0.8247, 0.6834], ["Y", 0.7728, 0.1432, 0.7526], ["O", 0.7631, 0.3366, 0.7117], ["Zr", 0.3067, 0.0058, 0.6819], ["O", 0.3218, 0.8299, 0.7007], ["Y", 0.3437, 0.4538, 0.681], ["O", 0.537, 0.4788, 0.8953], ["O", 0.9586, 0.3724, 0.7712], ["O", 0.6936, 0.856, 0.9653], ["O", 0.3292, 0.1502, 0.6505], ["O", 0.2989, 0.0384, 0.7673], ["Y", 0.2359, 0.0098, 0.932], ["O", 0.3899, 0.3866, 0.769], ["Zr", 0.2589, 0.9742, 0.8128], ["Zr", 0.4044, 0.4425, 0.8101], ["O", 0.8326, 0.1609, 0.9604], ["O", 0.4872, 0.1035, 0.7097], ["O", 0.0168, 0.5538, 0.8977]]}, "structure_after_r2scan": {"lattice_angstrom": [[9.228, 5.328, 0.0], [-9.228, 5.328, 0.0], [0.0, 0.0, 44.629]], "sites_fractional": [["Si", 0.9966, 0.4959, 0.6139], ["Si", 0.1621, 0.8299, 0.615], ["Si", 0.9964, 0.0006, 0.6145], ["Si", 0.1641, 0.3288, 0.6127], ["Si", 0.3327, 0.6627, 0.6162], ["Si", 0.3307, 0.1631, 0.6141], ["Si", 0.5025, 0.5006, 0.6138], ["Si", 0.6663, 0.8337, 0.6142], ["Si", 0.4972, 0.9969, 0.6151], ["Si", 0.6642, 0.3316, 0.6139], ["Si", 0.8288, 0.6624, 0.6134], ["Si", 0.8301, 0.1674, 0.6125], ["C", 0.1663, 0.6652, 0.6014], ["C", 0.3307, 0.9959, 0.6008], ["C", 0.165, 0.1632, 0.5997], ["C", 0.3326, 0.4982, 0.6007], ["C", 0.4968, 0.8308, 0.6011], ["C", 0.4979, 0.3312, 0.6003], ["C", 0.6658, 0.6671, 0.5994], ["C", 0.8318, 0.0008, 0.5998], ["C", 0.662, 0.1642, 0.6001], ["C", 0.8306, 0.497, 0.5997], ["C", 0.9974, 0.8324, 0.601], ["C", 0.9987, 0.3314, 0.5992], ["Si", 0.1672, 0.6667, 0.5583], ["Si", 0.3328, 0.9988, 0.558], ["Si", 0.1662, 0.1657, 0.5576], ["Si", 0.3334, 0.5001, 0.558], ["Si", 0.4988, 0.8327, 0.5582], ["Si", 0.4996, 0.3329, 0.5578], ["Si", 0.6665, 0.6668, 0.5575], ["Si", 0.8333, 0.0001, 0.5576], ["Si", 0.6654, 0.1659, 0.5576], ["Si", 0.8326, 0.4992, 0.5576], ["Si", 0.9997, 0.8334, 0.5581], ["Si", 0.9998, 0.3329, 0.5573], ["C", 0.1667, 0.5, 0.5436], ["C", 0.3333, 0.8333, 0.5436], ["C", 0.1667, 1.0, 0.5436], ["C", 0.3333, 0.3333, 0.5436], ["C", 0.5, 0.6667, 0.5436], ["C", 0.5, 0.1667, 0.5436], ["C", 0.6667, 0.5, 0.5436], ["C", 0.8333, 0.8333, 0.5436], ["C", 0.6667, 1.0, 0.5436], ["C", 0.8333, 0.3333, 0.5436], ["C", 0.0, 0.6667, 0.5436], ["C", 0.0, 0.1667, 0.5436], ["Si", 0.1667, 0.5, 0.5012], ["Si", 0.3333, 0.8333, 0.5012], ["Si", 0.1667, 1.0, 0.5012], ["Si", 0.3333, 0.3333, 0.5012], ["Si", 0.5, 0.6667, 0.5012], ["Si", 0.5, 0.1667, 0.5012], ["Si", 0.6667, 0.5, 0.5012], ["Si", 0.8333, 0.8333, 0.5012], ["Si", 0.6667, 1.0, 0.5012], ["Si", 0.8333, 0.3333, 0.5012], ["Si", 0.0, 0.6667, 0.5012], ["Si", 0.0, 0.1667, 0.5012], ["C", 0.1667, 0.6667, 0.4871], ["C", 0.3333, 0.0, 0.4871], ["C", 0.1667, 0.1667, 0.4871], ["C", 0.3333, 0.5, 0.4871], ["C", 0.5, 0.8333, 0.4871], ["C", 0.5, 0.3333, 0.4871], ["C", 0.6667, 0.6667, 0.4871], ["C", 0.8333, 0.0, 0.4871], ["C", 0.6667, 0.1667, 0.4871], ["C", 0.8333, 0.5, 0.4871], ["C", 0.0, 0.8333, 0.4871], ["C", 0.0, 0.3333, 0.4871], ["Si", 0.1667, 0.6667, 0.4448], ["Si", 0.3333, 0.0, 0.4448], ["Si", 0.1667, 0.1667, 0.4448], ["Si", 0.3333, 0.5, 0.4448], ["Si", 0.5, 0.8333, 0.4448], ["Si", 0.5, 0.3333, 0.4448], ["Si", 0.6667, 0.6667, 0.4448], ["Si", 0.8333, 0.0, 0.4448], ["Si", 0.6667, 0.1667, 0.4448], ["Si", 0.8333, 0.5, 0.4448], ["Si", 0.0, 0.8333, 0.4448], ["Si", 0.0, 0.3333, 0.4448], ["C", 1.0, 0.5, 0.4308], ["C", 0.1667, 0.8333, 0.4308], ["C", 0.0, 0.0, 0.4308], ["C", 0.1667, 0.3333, 0.4308], ["C", 0.3333, 0.6667, 0.4308], ["C", 0.3333, 0.1667, 0.4308], ["C", 0.5, 0.5, 0.4308], ["C", 0.6667, 0.8333, 0.4308], ["C", 0.5, 1.0, 0.4308], ["C", 0.6667, 0.3333, 0.4308], ["C", 0.8333, 0.6667, 0.4308], ["C", 0.8333, 0.1667, 0.4308], ["Si", 1.0, 0.5, 0.3884], ["Si", 0.1667, 0.8333, 0.3884], ["Si", 0.0, 0.0, 0.3884], ["Si", 0.1667, 0.3333, 0.3884], ["Si", 0.3333, 0.6667, 0.3884], ["Si", 0.3333, 0.1667, 0.3884], ["Si", 0.5, 0.5, 0.3884], ["Si", 0.6667, 0.8333, 0.3884], ["Si", 0.5, 1.0, 0.3884], ["Si", 0.6667, 0.3333, 0.3884], ["Si", 0.8333, 0.6667, 0.3884], ["Si", 0.8333, 0.1667, 0.3884], ["C", 0.1667, 0.6667, 0.3742], ["C", 0.3333, 0.0, 0.3742], ["C", 0.1667, 0.1667, 0.3742], ["C", 0.3333, 0.5, 0.3742], ["C", 0.5, 0.8333, 0.3742], ["C", 0.5, 0.3333, 0.3742], ["C", 0.6667, 0.6667, 0.3742], ["C", 0.8333, 0.0, 0.3742], ["C", 0.6667, 0.1667, 0.3742], ["C", 0.8333, 0.5, 0.3742], ["C", 0.0, 0.8333, 0.3742], ["C", 0.0, 0.3333, 0.3742], ["H", 0.1667, 0.6667, 0.3503], ["H", 0.3333, 0.0, 0.3503], ["H", 0.1667, 0.1667, 0.3503], ["H", 0.3333, 0.5, 0.3503], ["H", 0.5, 0.8333, 0.3503], ["H", 0.5, 0.3333, 0.3503], ["H", 0.6667, 0.6667, 0.3503], ["H", 0.8333, 0.0, 0.3503], ["H", 0.6667, 0.1667, 0.3503], ["H", 0.8333, 0.5, 0.3503], ["H", 0.0, 0.8333, 0.3503], ["H", 0.0, 0.3333, 0.3503], ["Si", 0.0018, 0.5013, 0.9995], ["Si", 0.1671, 0.83, 0.9994], ["Si", 0.0078, 0.003, 0.9986], ["Si", 0.1659, 0.3337, 0.9993], ["Si", 0.3323, 0.6667, 0.0021], ["Si", 0.3373, 0.1725, 0.9994], ["Si", 0.5032, 0.5053, 0.0], ["Si", 0.6744, 0.8383, 0.0017], ["Si", 0.4965, 0.9945, 0.0002], ["Si", 0.6695, 0.342, 0.0011], ["Si", 0.8396, 0.6723, 0.9997], ["Si", 0.8357, 0.1669, 0.9978], ["C", 0.1666, 0.6667, 0.0149], ["C", 0.3331, 0.0008, 0.0131], ["C", 0.1698, 0.1694, 0.0136], ["C", 0.3342, 0.5003, 0.0139], ["C", 0.5027, 0.8332, 0.0147], ["C", 0.5018, 0.3379, 0.0143], ["C", 0.6704, 0.6692, 0.0142], ["C", 0.8408, 0.0051, 0.0137], ["C", 0.6667, 0.1678, 0.0121], ["C", 0.8377, 0.5042, 0.0142], ["C", 0.0048, 0.8367, 0.0137], ["C", 0.9992, 0.3334, 0.0131], ["Si", 0.166, 0.6665, 0.0567], ["Si", 0.3327, 1.0, 0.0559], ["Si", 0.1669, 0.1668, 0.056], ["Si", 0.3334, 0.4995, 0.0563], ["Si", 0.5004, 0.8332, 0.0568], ["Si", 0.4998, 0.3342, 0.0564], ["Si", 0.6672, 0.6667, 0.0564], ["Si", 0.8356, 0.0016, 0.0561], ["Si", 0.6668, 0.1668, 0.0557], ["Si", 0.8344, 0.501, 0.0563], ["Si", 0.001, 0.8341, 0.0561], ["Si", 0.9994, 0.3329, 0.0558], ["C", 0.1667, 0.5, 0.0704], ["C", 0.3333, 0.8333, 0.0704], ["C", 0.1667, 1.0, 0.0704], ["C", 0.3333, 0.3333, 0.0704], ["C", 0.5, 0.6667, 0.0704], ["C", 0.5, 0.1667, 0.0704], ["C", 0.6667, 0.5, 0.0704], ["C", 0.8333, 0.8333, 0.0704], ["C", 0.6667, 1.0, 0.0704], ["C", 0.8333, 0.3333, 0.0704], ["C", 0.0, 0.6667, 0.0704], ["C", 0.0, 0.1667, 0.0704], ["Si", 0.1667, 0.5, 0.1128], ["Si", 0.3333, 0.8333, 0.1128], ["Si", 0.1667, 1.0, 0.1128], ["Si", 0.3333, 0.3333, 0.1128], ["Si", 0.5, 0.6667, 0.1128], ["Si", 0.5, 0.1667, 0.1128], ["Si", 0.6667, 0.5, 0.1128], ["Si", 0.8333, 0.8333, 0.1128], ["Si", 0.6667, 1.0, 0.1128], ["Si", 0.8333, 0.3333, 0.1128], ["Si", 0.0, 0.6667, 0.1128], ["Si", 0.0, 0.1667, 0.1128], ["C", 0.1667, 0.6667, 0.127], ["C", 0.3333, 0.0, 0.127], ["C", 0.1667, 0.1667, 0.127], ["C", 0.3333, 0.5, 0.127], ["C", 0.5, 0.8333, 0.127], ["C", 0.5, 0.3333, 0.127], ["C", 0.6667, 0.6667, 0.127], ["C", 0.8333, 0.0, 0.127], ["C", 0.6667, 0.1667, 0.127], ["C", 0.8333, 0.5, 0.127], ["C", 0.0, 0.8333, 0.127], ["C", 0.0, 0.3333, 0.127], ["Si", 0.1667, 0.6667, 0.1693], ["Si", 0.3333, 0.0, 0.1693], ["Si", 0.1667, 0.1667, 0.1693], ["Si", 0.3333, 0.5, 0.1693], ["Si", 0.5, 0.8333, 0.1693], ["Si", 0.5, 0.3333, 0.1693], ["Si", 0.6667, 0.6667, 0.1693], ["Si", 0.8333, 0.0, 0.1693], ["Si", 0.6667, 0.1667, 0.1693], ["Si", 0.8333, 0.5, 0.1693], ["Si", 0.0, 0.8333, 0.1693], ["Si", 0.0, 0.3333, 0.1693], ["C", 1.0, 0.5, 0.1832], ["C", 0.1667, 0.8333, 0.1832], ["C", 0.0, 0.0, 0.1832], ["C", 0.1667, 0.3333, 0.1832], ["C", 0.3333, 0.6667, 0.1832], ["C", 0.3333, 0.1667, 0.1832], ["C", 0.5, 0.5, 0.1832], ["C", 0.6667, 0.8333, 0.1832], ["C", 0.5, 1.0, 0.1832], ["C", 0.6667, 0.3333, 0.1832], ["C", 0.8333, 0.6667, 0.1832], ["C", 0.8333, 0.1667, 0.1832], ["Si", 1.0, 0.5, 0.2257], ["Si", 0.1667, 0.8333, 0.2257], ["Si", 0.0, 0.0, 0.2257], ["Si", 0.1667, 0.3333, 0.2257], ["Si", 0.3333, 0.6667, 0.2257], ["Si", 0.3333, 0.1667, 0.2257], ["Si", 0.5, 0.5, 0.2257], ["Si", 0.6667, 0.8333, 0.2257], ["Si", 0.5, 1.0, 0.2257], ["Si", 0.6667, 0.3333, 0.2257], ["Si", 0.8333, 0.6667, 0.2257], ["Si", 0.8333, 0.1667, 0.2257], ["C", 0.1667, 0.6667, 0.2398], ["C", 0.3333, 0.0, 0.2398], ["C", 0.1667, 0.1667, 0.2398], ["C", 0.3333, 0.5, 0.2398], ["C", 0.5, 0.8333, 0.2398], ["C", 0.5, 0.3333, 0.2398], ["C", 0.6667, 0.6667, 0.2398], ["C", 0.8333, 0.0, 0.2398], ["C", 0.6667, 0.1667, 0.2398], ["C", 0.8333, 0.5, 0.2398], ["C", 0.0, 0.8333, 0.2398], ["C", 0.0, 0.3333, 0.2398], ["H", 0.1667, 0.6667, 0.2638], ["H", 0.3333, 0.0, 0.2638], ["H", 0.1667, 0.1667, 0.2638], ["H", 0.3333, 0.5, 0.2638], ["H", 0.5, 0.8333, 0.2638], ["H", 0.5, 0.3333, 0.2638], ["H", 0.6667, 0.6667, 0.2638], ["H", 0.8333, 0.0, 0.2638], ["H", 0.6667, 0.1667, 0.2638], ["H", 0.8333, 0.5, 0.2638], ["H", 0.0, 0.8333, 0.2638], ["H", 0.0, 0.3333, 0.2638], ["Y", 0.5694, 0.8652, 0.8062], ["O", 0.9887, 0.0072, 0.6517], ["O", 0.4413, 0.3513, 0.7031], ["Y", 0.8719, 0.3191, 0.8805], ["O", 0.6397, 0.0024, 0.9092], ["Y", 0.1237, 0.6193, 0.6842], ["O", 0.317, 0.5949, 0.9124], ["O", 0.169, 0.8168, 0.962], ["O", 0.0463, 0.9458, 0.8955], ["O", 0.5766, 0.6524, 0.8042], ["O", 0.8185, 0.7046, 0.8561], ["O", 0.9753, 0.1745, 0.8854], ["Zr", 0.1252, 0.1305, 0.8701], ["O", 0.7027, 0.3588, 0.9027], ["Y", 0.3476, 0.8591, 0.7495], ["O", 0.3537, 0.8549, 0.8025], ["O", 0.3233, 0.0665, 0.8511], ["O", 0.7485, 0.0595, 0.7032], ["O", 0.9422, 0.642, 0.7044], ["O", 0.6653, 0.4929, 0.7412], ["O", 0.5656, 0.8831, 0.755], ["Y", 0.5371, 0.8135, 0.6869], ["O", 0.661, 0.3259, 0.6514], ["O", 0.3255, 0.6689, 0.9654], ["O", 0.6924, 0.7202, 0.7016], ["O", 0.1646, 0.335, 0.9629], ["Y", 0.6133, 0.6755, 0.8702], ["Y", 0.1918, 0.4427, 0.7488], ["Y", 0.467, 0.9632, 0.876], ["O", 0.9939, 0.4895, 0.6498], ["Y", 0.4823, 0.2646, 0.7433], ["O", 0.5132, 0.5045, 0.6504], ["Y", 0.6344, 0.1692, 0.9398], ["O", 0.1473, 0.639, 0.7559], ["O", 0.4483, 0.1157, 0.9077], ["Y", 0.7142, 0.3235, 0.8134], ["O", 0.6254, 0.2153, 0.7721], ["Y", 0.9813, 0.1821, 0.6796], ["O", 0.055, 0.9739, 0.807], ["Y", 0.3251, 0.4053, 0.931], ["O", 0.091, 0.7623, 0.8299], ["O", 0.4977, 0.0016, 0.6532], ["Y", 0.6141, 0.6646, 0.747], ["O", 0.2422, 0.8237, 0.9032], ["Y", 0.8577, 0.99, 0.93], ["O", 0.6336, 0.192, 0.8554], ["Y", 0.8597, 0.743, 0.8084], ["Y", 0.5137, 0.7925, 0.9359], ["O", 0.0199, 0.0041, 0.9614], ["O", 0.2286, 0.4809, 0.8002], ["O", 0.8502, 0.8096, 0.7614], ["O", 0.4875, 0.9746, 0.9633], ["Y", 0.026, 0.7425, 0.8769], ["Y", 0.0042, 0.2351, 0.8058], ["O", 0.1111, 0.3979, 0.7031], ["Y", 0.6948, 0.5343, 0.9341], ["O", 0.8236, 0.1777, 0.6496], ["O", 0.0126, 0.5103, 0.9627], ["Y", 0.0628, 0.0002, 0.7553], ["Y", 0.0882, 0.5789, 0.8046], ["O", 0.3443, 0.1821, 0.9627], ["O", 0.5315, 0.3756, 0.8324], ["O", 0.8461, 0.6798, 0.9635], ["O", 0.1587, 0.3166, 0.6494], ["O", 0.7766, 0.0699, 0.8005], ["O", 0.2803, 0.2284, 0.8979], ["O", 0.5347, 0.8206, 0.8538], ["Zr", 0.1632, 0.6387, 0.9331], ["O", 0.2055, 0.2615, 0.8325], ["O", 0.0366, 0.1856, 0.7571], ["O", 0.5085, 0.5147, 0.9623], ["O", 0.3368, 0.6543, 0.6541], ["O", 0.1289, 0.9901, 0.707], ["O", 0.821, 0.6537, 0.6498], ["Zr", 0.5102, 0.2817, 0.8778], ["O", 0.9375, 0.3775, 0.8342], ["Zr", 0.6668, 0.1764, 0.6806], ["O", 0.6956, 0.7635, 0.9121], ["Y", 0.8772, 0.5096, 0.7452], ["O", 0.6692, 0.842, 0.6502], ["O", 0.8632, 0.5509, 0.7952], ["Y", 0.6688, 0.493, 0.6852], ["O", 0.6704, 0.3591, 0.9645], ["O", 0.1565, 0.829, 0.6529], ["O", 0.3982, 0.6077, 0.7208], ["Y", 0.9182, 0.8184, 0.683], ["Y", 0.7613, 0.133, 0.7523], ["O", 0.7596, 0.3256, 0.7122], ["Zr", 0.298, 0.002, 0.6817], ["O", 0.3132, 0.8259, 0.7013], ["Y", 0.3357, 0.4503, 0.6807], ["O", 0.5253, 0.4684, 0.8953], ["O", 0.9459, 0.3626, 0.7719], ["O", 0.6874, 0.8518, 0.9653], ["O", 0.3257, 0.1484, 0.6507], ["O", 0.2828, 0.0256, 0.7675], ["Y", 0.2265, 0.005, 0.9322], ["O", 0.3759, 0.3744, 0.7689], ["Zr", 0.2436, 0.9637, 0.8131], ["Zr", 0.3918, 0.4312, 0.8101], ["O", 0.8255, 0.1556, 0.9604], ["O", 0.4799, 0.1024, 0.7089], ["O", 0.0062, 0.5465, 0.898]]}, "definitions": "The barrier for holes is the channel's valence edge less the insulator's, and that for electrons is the insulator's conduction edge less the channel's. By our own rule, the glass's valence edge passes over one filled level for every 20 anions, which in oxides usually puts it 0.2 to 0.7 eV under the highest, and with nitrogen can put it further. Its conduction edge passes over up to as many empty levels that are spread over fewer than ten atoms.", "notes_on_the_results": {"caveats": ["Half or more of this design's stacks partly crystallised, so its mean barriers aren't those of a wholly amorphous insulator."]}, "run_times": ["r²SCAN and HSE06 on the channel's crystal (8 atoms): 8 s on 16 vCPUs (Intel Xeon).", "melt, quench and vibrations of the glass with PET-MAD, 6 runs (104 atoms): 812 to 2,100 s each on 4 vCPUs (AMD EPYC, Intel Xeon).", "r²SCAN relaxation of the glass in the DFT code, 6 runs (104 atoms): 89 to 534 s each on 16 vCPUs (AMD EPYC).", "levels of the glass in the DFT code, once with HSE06 and twice with dielectric-dependent PBE0, 6 runs (104 atoms): 220 to 393 s each on 16 vCPUs (AMD EPYC).", "melt and quench of the insulator on the channel with PET-MAD, 10 runs (271 atoms): 787 to 5,941 s each on 16 vCPUs (AMD EPYC, Intel Xeon).", "r²SCAN relaxation of the stack in the DFT code, 10 runs (367 atoms): 215 to 687 s each on 16 vCPUs (AMD EPYC, Intel Xeon)."]}